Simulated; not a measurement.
{"formula": "Mn5Co", "space_group": "C2/m", "property": "magnetic moments under pressure", "method": {"name": "r²SCAN, from cells of slightly less and more volume with the shape and atoms relaxed, at 0 K", "program": "dft", "known_error": "In our tests of r²SCAN on three strongly magnetic metals, the net moment's fall with pressure was within 12% of the measured one in two of them, but three times too small in YFe₂, and in 29 crystals whose d ln m/d ln V was 1 or more, another meta-GGA found no magnetic order in half, and typically differed by a factor of two in the rest."}, "notes": ["r²SCAN can give V, Cr or Mn moments that are too large, or that the real metal lacks, and may then make it far too soft. In one test, on ten metals in which a third or more of the atoms were of those elements and had at least 1 μB, three bulk moduli were 24 to 43% below the measured ones, and the rest within 18%.", "The remaining notes are on the crystal's structure and ground state.", "r²SCAN puts the magnetic metals Cr, Fe and Co too low in energy beside many of their compounds, so one that has been made can seem unstable, most of all where that element is among its competing phases.", "r²SCAN can give a metal moments that are too large, or that the real one lacks, and can choose the wrong order.", "r²SCAN's large moments on Mn made several metals' volumes over 5% too large in our tests."], "caution": "The crystal's structure or ground state is in some doubt; see the notes after the results.", "structure": {"cell": {"a": 9.415, "b": 3.092, "c": 5.926, "beta": 108.18}, "sites": [["Mn", "2a", 0, 0, 0], ["Mn", "4i", 0.3364, 0, 0.1769], ["Mn", "4i", 0.3374, 0, 0.66], ["Co", "2c", 0, 0, 0.5]], "relaxed_in": "r²SCAN", "starting_structure": "a calculated one from the Alexandria database"}, "values": {"log_moment_slope_with_log_volume": 0.64, "hydrostatic_bulk_modulus_GPa": 95.3}, "ground_state": {"method": "r²SCAN", "program": "dft", "energy_above_hull_meV_per_atom": 24, "magnetic_order": "antiferromagnetic"}, "notes_on_the_results": {"notes": ["With 2% less and more volume (steps of 0.02 in ln V), and the shape and atoms relaxed, in the same magnetic order, the pressure changes by +1.99 and −1.82 GPa, which is a bulk modulus of 95.3 GPa. Each 1% of volume changes a by 0.34%, b by 0.31% and c by 0.36%, and the angles too.", "The integral of the spin density's size, which is 3.51 μB per atom, changes by −1.30% when squeezed and by +1.25% when stretched, so d ln m/d ln V is 0.64.", "The remaining notes are on the crystal's structure and ground state.", "The crystal's relaxation moved far from the starting structure.", "The crystal's relaxation began in space group Cm with 6 atoms in the primitive cell, and ended within 0.03 Å of the higher symmetry of space group C2/m."]}, "run_times": {"this_property": ["r²SCAN relaxation in a fixed cell, 7 runs (12 atoms, 540 k-points, spin-polarised): from 23 s (1 step) to 69 s (4 steps) on 16 vCPUs (AMD EPYC), summing to 5.1 min."]}}